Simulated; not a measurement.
{"formula": "Ag2Hf(PO4)2", "space_group": "P-3", "property": "Seebeck coefficient against doping and temperature", "of": {"carriers": "electrons"}, "method": {"name": "Boltzmann equation at a constant relaxation time, on r²SCAN's bands with spin–orbit coupling", "program": "The DFT code and BoltzTraP2 26.3.1", "known_error": "In our only tests with gaps over 1 eV in r²SCAN, on three oxides and TiCoSb, whose gaps reach 2.2 eV, it fell short of all 14 measured coefficients, typically by a third. Our checks add no k-points between the lines that a note describes, so a value can occasionally be off by several times what they show, above all where many bands cross near an edge, as in a supercell."}, "notes": ["Each mass is that of one parabolic band with as many electrons and the same conductivity or Seebeck coefficient.", "The values without an axis are for grains of all orientations side by side.", "While one sign of carrier conducts, the coefficient depends on how the relaxation time changes with energy, and not on its length. The second set of values has scattering in proportion to the density of states, which in doped crystals missed measurements by more, nearly always falling short, and sometimes had the wrong sign.", "The highest power factor is sought among the dopings of 10¹⁷ to 10²¹ per cm³ that give the coefficient the carriers' own sign, and leave the Fermi level within 0.5 eV of the gap.", "Doping only moves the Fermi level in the static crystal's bands, which is crude at 10²¹ per cm³. Phonon drag and polarons are left out, and whether the crystal can be so doped or so heated isn't calculated.", "The remaining notes are on the crystal's structure and ground state.", "r²SCAN puts Cu's and Ag's filled d levels too high, so such a compound's gap is typically 0.8 to 1.5 eV too narrow, and can close."], "values": {"net_doping_per_cm3": [1e+18, 1e+19, 1e+20, 1e+21], "seebeck_coefficient_microvolt_per_K": {"300 K": [-428, -236, -82, -17], "600 K": [-519, -323, -144, -35], "900 K": [-573, -376, -188, -53]}, "seebeck_coefficient_with_scattering_by_density_of_states_microvolt_per_K": {"300 K": [-382, -192, -52, 5], "600 K": [-469, -274, -101, -2], "900 K": [-519, -322, -138, -13]}, "seebeck_coefficient_by_axis_microvolt_per_K": {"a": {"300 K": [-429, -236, -83, -23], "600 K": [-521, -325, -146, -46], "900 K": [-577, -380, -194, -67]}, "c": {"300 K": [-427, -234, -80, -1], "600 K": [-516, -319, -139, -3], "900 K": [-564, -367, -178, -8]}}, "conductivity_over_relaxation_time_1e18_per_ohm_m_s": {"300 K": [0.045, 0.45, 4.3, 30], "600 K": [0.043, 0.43, 4.1, 29], "900 K": [0.041, 0.41, 3.9, 28]}, "conductivity_over_relaxation_time_by_axis_1e18_per_ohm_m_s": {"a": {"300 K": [0.043, 0.43, 4.1, 32], "600 K": [0.042, 0.41, 4.0, 32], "900 K": [0.04, 0.4, 3.9, 32]}, "c": {"300 K": [0.05, 0.49, 4.6, 25], "600 K": [0.047, 0.46, 4.4, 23], "900 K": [0.043, 0.43, 4.1, 21]}}, "fermi_level_above_the_conduction_band_bottom_eV": {"300 K": [-0.06, 0.0, 0.12, 0.5], "600 K": [-0.18, -0.06, 0.1, 0.49], "900 K": [-0.33, -0.14, 0.07, 0.48]}, "conductivity_mass_in_electron_masses": {"300 K": [0.62, 0.62, 0.66, 0.94], "600 K": [0.65, 0.65, 0.68, 0.97], "900 K": [0.69, 0.69, 0.72, 1.0]}, "seebeck_mass_in_electron_masses": {"300 K": [0.6, 0.6, 0.61, 0.57], "600 K": [0.61, 0.61, 0.62, 0.58], "900 K": [0.62, 0.62, 0.62, 0.59]}, "highest_power_factor_over_relaxation_time_1e10_W_per_m_K2_s": {"300 K": 3.2, "600 K": 8.5, "900 K": 15}, "doping_at_that_power_factor_per_cm3": {"300 K": 4e+19, "600 K": 1e+20, "900 K": 2e+20}, "seebeck_coefficient_at_that_power_factor_microvolt_per_K": {"300 K": -131, "600 K": -136, "900 K": -147}, "gap_of_these_bands_eV": 3.32}, "structure": {"cell": {"a": 5.025, "c": 8.416}, "sites": [["Ag", "2d", "1/3", "2/3", 0.3482], ["Hf", "1a", 0, 0, 0], ["P", "2d", "1/3", "2/3", 0.7901], ["O", "2d", "1/3", "2/3", 0.6119], ["O", "6g", 0.0652, 0.3614, 0.8556]], "relaxed_in": "r²SCAN", "starting_structure": "a calculated one, made by putting other elements into a structure from the Materials Project or the Crystallography Open Database and relaxing it with the learned potential PET-OMat"}, "ground_state": {"method": "r²SCAN", "program": "dft", "energy_above_hull_meV_per_atom": 51, "magnetic_order": "none"}, "notes_on_the_results": {"notes": ["The bands have a gap of 3.32 eV, against a gap of 3.39 eV without spin–orbit coupling.", "Within 0.3 eV of their bottom, the conduction bands have minima at Γ (one valley).", "The sums count the calculated bands' states within 1.2 eV of the band edges, with BoltzTraP2's limit on the Fermi function's argument (fd._FD_XMAX) set to 60. For the second set, our script finds the mean squared velocity at each energy in bins of 0.005 meV, on up to eight randomly shifted k-meshes.", "BoltzTraP2 interpolated the bands from 247 k-points that symmetry leaves distinct, and misses further points near the edges by about 1 meV. The crystal's lattice planes lie up to 8.4 Å apart, so each k-point near a band edge was put on a line of 12 across the zone, at right angles to those planes. As a check, the sums were repeated with lines of half as many, and with a Fourier series that is smoother from one line to the next, each time with other random shifts. That changes the given tables of Seebeck coefficients and conductivities by 1% or less, with a coefficient's size taken as at least 86 μV/K and at most 500."]}, "run_times": {"this_property": ["r²SCAN+SOC single point with band energies, 3 runs (13 atoms, 75 k-points): from 5 s (bands at 3 k-points) to 11 s (bands at 65 k-points) on 16 vCPUs (AMD EPYC), summing to 27 s.", "r²SCAN+SOC single point with band energies (13 atoms, 75 k-points, bands at 181 k-points): 57 s on 16 vCPUs (Intel Xeon).", "BoltzTraP2, band interpolation and Boltzmann transport, 3 runs (13 atoms, 11 bands): from 22 s to 29 s (both of those: 247 irreducible k-points) on 4 vCPUs (AMD EPYC), summing to 75 s.", "BoltzTraP2, band interpolation and search for valleys (13 atoms, 11 bands, 72 irreducible k-points): 3 s on 4 vCPUs (AMD EPYC).", "Together these used 28 vCPU-minutes."]}}